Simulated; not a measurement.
{"formula": "AgPb2PaS5", "space_group": "Cmc2_1", "property": "electric field gradients and quadrupole couplings", "method": {"name": "r²SCAN+rVV10", "program": "dft", "known_error": "In our tests on 74 crystals, 83 quadrupole couplings of various elements lay typically 10% from the measured ones, and within 25% four times in five, though small ones can be far off."}, "notes": ["The gradients are for atoms at rest. Vzz is the tensor's principal value of largest size. A coupling is the size of eQVzz/h, for the isotope's tabulated quadrupole moment Q (Stone, IAEA, INDC(NDS)-0833, 2021). A site's number counts its element's sites in the structure's order. The gradients are calculated with harder PAW data than usual, which can change the gradients at elements other than Pa by about a tenth.", "Spin–orbit coupling is left out, which can move the gradients at and beside Pb and Pa. In our tests it moved some heavy elements' by next to nothing, and Bi's in Bi₂Se₃ by over half.", "The remaining notes are on the crystal's structure and ground state.", "Few compounds of Pa have been made, so a missing competing phase is likelier than usual.", "r²SCAN+rVV10 puts Cu's and Ag's filled d levels too high, so such a compound's gap is typically 0.6 to 1.1 eV too narrow, and can close.", "With spin–orbit coupling a gap in r²SCAN+rVV10 is usually too narrow, so it needn't be nearer the real one than the gap without."], "caution": "Some of these results are doubtful; see the notes after them.", "values": {"sites": {"Ag": {"Vzz_1e21_V_per_m2": -9.46, "asymmetry": 0.78}, "Pb1": {"Vzz_1e21_V_per_m2": 31.7, "asymmetry": 0.19}, "Pb2": {"Vzz_1e21_V_per_m2": 13.9, "asymmetry": 0.01}, "Pa": {"Vzz_1e21_V_per_m2": 24.8, "asymmetry": 0.38, "Vzz_axis": "at 86° to its shortest bond (to S)"}, "S1": {"Vzz_1e21_V_per_m2": -2.92, "asymmetry": 0.72, "isotope": "33S", "quadrupole_coupling_size_MHz": 4.89, "highest_NQR_line_MHz": 2.65}, "S2": {"Vzz_1e21_V_per_m2": -4.72, "asymmetry": 0.12, "isotope": "33S", "quadrupole_coupling_size_MHz": 7.92, "highest_NQR_line_MHz": 3.97}, "S3": {"Vzz_1e21_V_per_m2": 4.19, "asymmetry": 0.1, "isotope": "33S", "quadrupole_coupling_size_MHz": 7.03, "highest_NQR_line_MHz": 3.52}, "S4": {"Vzz_1e21_V_per_m2": 2.01, "asymmetry": 0.3, "isotope": "33S", "quadrupole_coupling_size_MHz": 3.36, "highest_NQR_line_MHz": 1.71}, "S5": {"Vzz_1e21_V_per_m2": -3.29, "asymmetry": 1.0, "isotope": "33S", "quadrupole_coupling_size_MHz": 5.53, "highest_NQR_line_MHz": 3.19}}}, "structure": {"cell": {"a": 4.052, "b": 17.284, "c": 12.741}, "sites": [["Ag", "4a", 0, 0.0658, 0], ["Pb", "4a", 0, 0.393, 0.151], ["Pb", "4a", 0, 0.4067, 0.794], ["Pa", "4a", 0, 0.2845, 0.4253], ["S", "4a", 0, 0.0007, 0.1718], ["S", "4a", 0, 0.1325, 0.4452], ["S", "4a", 0, 0.2098, 0.0601], ["S", "4a", 0, 0.2305, 0.7879], ["S", "4a", 0, 0.4325, 0.3821]], "relaxed_in": "r²SCAN+rVV10", "starting_structure": "a calculated one from the Alexandria database"}, "ground_state": {"method": "r²SCAN+rVV10", "program": "dft", "energy_above_hull_meV_per_atom": 4, "magnetic_order": "none"}, "notes_on_the_results": {"notes": ["Where the asymmetry is near 1, Vzz's sign and axis say little."]}, "run_times": {"this_property": ["r²SCAN+rVV10 single point with electric field gradients (18 atoms, 120 k-points, 800 eV cutoff): 51 s on 16 vCPUs (AMD EPYC)."]}}